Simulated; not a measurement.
{"formula": "BaSrMnTe3", "space_group": "Pnma", "property": "effective masses", "method": {"name": "r²SCAN+rVV10 without spin–orbit coupling or phonons, as the bare bands' conductivity masses, averaged over each edge's carriers at 300 K", "program": "The DFT code and BoltzTraP2 26.3.1", "known_error": "We have no test on magnets, whose masses depend strongly on the functional."}, "notes": ["A carrier's mass is the harmonic mean over directions.", "The distance to the next band is the least at one k-point, among the states within 0.1 eV of the edge.", "The masses are averaged over magnetic domains.", "Spin–orbit coupling on its heavy atoms can change the masses markedly.", "The moments are held in their order, which a real crystal may have lost at 300 K. Another order, even of nearly the same energy, can halve or double a heavy mass.", "The remaining notes are on the crystal's structure and ground state.", "Without a U, the gap in r²SCAN+rVV10 of a compound with moments on an open d shell can be several times too narrow.", "With spin–orbit coupling a gap in r²SCAN+rVV10 is usually too narrow, so it needn't be nearer the real one than the gap without.", "r²SCAN+rVV10 can choose the wrong magnetic order, or give one to a crystal that really has none."], "caution": "The crystal's structure or ground state is in some doubt; see the notes after the results.", "values": {"electron_mass_mₑ": 0.67, "electron_masses_by_direction_mₑ": {"along b": 0.4, "along a": 0.96, "along c": 1.0}, "electron_density_of_states_mass_mₑ": 0.66, "effective_density_of_conduction_states_at_300_K_per_cm3": 1.3e+19, "distance_to_the_next_conduction_band_of_its_spin_eV": 0.02, "hole_mass_mₑ": 1.7, "hole_masses_by_direction_mₑ": {"along c": 1.0, "along a": 1.7, "along b": 4.5}, "hole_density_of_states_mass_mₑ": 1.5, "effective_density_of_valence_states_at_300_K_per_cm3": 4.8e+19, "distance_to_the_next_valence_band_of_its_spin_eV": 0.0}, "structure": {"cell": {"a": 9.586, "b": 4.586, "c": 18.953}, "sites": [["Ba", "4c", 0.2441, 0.25, 0.0389], ["Sr", "4c", 0.0742, 0.25, 0.7832], ["Mn", "4c", 0.1321, 0.25, 0.3624], ["Te", "4c", 0.0051, 0.25, 0.6014], ["Te", "4c", 0.1907, 0.25, 0.2236], ["Te", "4c", 0.3867, 0.25, 0.4216]], "relaxed_in": "r²SCAN+rVV10", "starting_structure": "a calculated one from the Open Quantum Materials Database"}, "ground_state": {"method": "r²SCAN+rVV10", "program": "dft", "energy_above_hull_meV_per_atom": 23, "magnetic_order": "antiferromagnetic"}, "notes_on_the_results": {"notes": ["The magnetic cell is twice as large as the crystal's primitive cell. That folds the bands, so the next band can be the same one, brought from another wavevector.", "The remaining notes are on the crystal's structure and ground state.", "The ground state's band edges weren't searched for again with spin–orbit coupling, so its gap with that may be too wide."]}, "run_times": {"this_property": ["r²SCAN+rVV10 single point with band energies, 9 runs (48 atoms, 24 k-points, spin-polarised): from 1.8 min (bands at 20 k-points) to 15 min (bands at 160 k-points) on 16 vCPUs, summing to 78 min.", "BoltzTraP2, band interpolation and Boltzmann transport (48 atoms, 28 bands, 510 irreducible k-points): 10 s on 4 vCPUs (AMD EPYC).", "Together these used 21 vCPU-hours."]}}